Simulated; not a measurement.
{"formula": "Dy2O3", "space_group": "C2/m", "property": "point defect", "of": {"defect": "interstitial Dy"}, "method": {"name": "HSE06 supercell at one k-point, with the atoms held where r²SCAN left them after a search in PBEsol, and corrected for its size, with the 4f electrons of Dy held in the core, as many as Dy³⁺ has", "program": "VASP 6.6.1, with our DFT code for the band gap and the permittivities, and pydefect 0.10.1 for the correction", "known_error": "This sort of defect wasn't checked systematically, but donors' levels deeper than 0.1 eV were 0.3 eV from measured ones on average, and anion vacancies' 0.5 eV; any level at which the 4f shell of Dy gains or loses an electron is missing, and so is any charge that needs one."}, "notes": ["Charges from +3 to −1 were calculated, in a supercell of 75 atoms whose images lie 10.2 Å apart. There, at one mean-value k-point, away from Γ, VASP relaxed 18 defect structures with PBEsol, and then, with r²SCAN, the best at each charge that the defect held. A relaxation stops, often at its first step in the second functional, once it is predicted to gain under 4 meV more in the first or 8 meV in the second, and that gain is counted. One that runs out of steps may have up to 50 meV left. The size correction (after Kumagai and Oba) uses a static permittivity of 18 to 28 by axis.", "Each charge's spin was chosen in PBEsol, at a k-point that splits degenerate levels, so a higher one may be the true one. Only its likeliest places were calculated, so a lower one may have been missed. Only the nearest neighbours are listed, so longer bonds may be left out.", "The remaining notes are on the crystal's structure and ground state.", "Dy is calculated as trivalent, with its 4f electrons held in the core, so their moment and levels are left out. Its PAW file is pslibrary's, regenerated with an added f projector that was set by agreement with VASP.", "The gap in r²SCAN is usually too narrow, but the 4f levels that are left out, above all Pr's and Tb's, can really lie inside a wide gap, and make the real one narrower still."], "caution": "Some of these results are doubtful; see the notes after them.", "structure": {"cell": {"a": 13.91, "b": 3.486, "c": 8.596, "beta": 100.07}, "sites": [["Dy", "4i", 0.135, 0, 0.487], ["Dy", "4i", 0.1907, 0, 0.1373], ["Dy", "4i", 0.4669, 0, 0.1869], ["O", "2a", 0, 0, 0], ["O", "4i", 0.0287, 0, 0.6564], ["O", "4i", 0.2941, 0, 0.3764], ["O", "4i", 0.3251, 0, 0.0299], ["O", "4i", 0.3721, 0, 0.7175]], "relaxed_in": "r²SCAN", "starting_structure": "a calculated one from the Open Quantum Materials Database"}, "values": {"host_band_gap_eV": 5.56, "stable_charges": [3, 2, 1, 0], "transition_levels": [{"charges": "+3/+2", "above_valence_band_eV": 4.59, "below_conduction_band_eV": 0.97}, {"charges": "+2/+1", "above_valence_band_eV": 4.91, "below_conduction_band_eV": 0.65}, {"charges": "+1/0", "above_valence_band_eV": null, "below_conduction_band_eV": null}]}, "ground_state": {"method": "r²SCAN", "program": "our DFT code", "energy_above_hull_meV_per_atom": 27, "magnetic_order_without_4f_moments": "none"}, "notes_on_the_results": {"notes": ["VASP then ran HSE06 on five of the defect's structures and on the perfect cell, with the atoms held. Those are the states that were stable in r²SCAN or might become so, and the hybrid hasn't tested any other charge. The valence-band top is the perfect cell's highest level, moved by r²SCAN's step from its k-point to the true top, and the gap of 5.6 eV is HSE06's by our DFT code. The 4f electrons of Dy are held in the core, so any band edge, level or trapping that they would bring is left out.", "A carrier is widely spread in the hybrid. In so small a cell its exchange with itself and the size correction then make its level too deep, so that isn't settled.", "A charge of −1 isn't counted, since its last carriers are probably the band's own, which only so small a cell holds near the defect.", "As the Fermi level rises through the gap, the defect's charge seems to go from +3 to +2, then +1, then 0, then −1. (+3/+2) lies 4.59 eV above the valence-band top and 0.97 eV below the conduction-band bottom. (+2/+1) lies 4.91 eV above the valence-band top and 0.65 eV below the conduction-band bottom. (+1/0) isn't settled, and came out 5.27 eV above the valence-band top and 0.29 eV below the conduction-band bottom. (0/−1) isn't settled, and came out 5.54 eV above the valence-band top and 0.01 eV below the conduction-band bottom.", "Counting from the valence-band top, the study from r²SCAN's energies, in the same gap, has (+3/+2) at 4.56 eV; (+2/+1) at 4.85 eV; (+1/0) at 5.40 eV. Not all of that study's levels are settled.", "At a charge of +3, it has 7 O at 2.20 to 2.43 Å. At a charge of +2, with one unpaired electron and 62% of the atoms' spin on two Dy, it has 7 O at 2.24 to 2.47 Å. At a charge of +1, with two unpaired electrons and 35% of the atoms' spin on one Dy, it has 7 O at 2.30 to 2.51 Å and 2 Dy at 2.77 Å. At a charge of 0, with one unpaired electron and 42% of the atoms' spin on one Dy, it has 7 O at 2.29 to 2.59 Å and 2 Dy at 2.78 Å. At a charge of −1, it has 7 O at 2.29 to 2.60 Å and 2 Dy at 2.78 Å.", "At a charge of 0 and −1 a carrier has a wide orbital, which in so small a cell gains up to 0.13 eV too much by exchange with itself, so it may be bound that much less.", "HSE06 often makes so wide a gap too narrow, by a few tenths of an eV or, in the widest, by over 2 eV, so levels may lie further from one edge or both than is given, and one just inside the true gap may be missed.", "The remaining notes are on the crystal's structure and ground state.", "The crystal lies 27 meV per atom above another structure of this formula, one from the Materials Project in space group Ia-3."]}, "run_times": {"this_property": ["Our DFT code, r²SCAN single point (15 atoms, 60 k-points): 9 s on 4 vCPUs (AMD EPYC).", "Our DFT code, HSE06 single point with band energies (15 atoms, 36 k-points, bands at 4 k-points): 94 s on 16 vCPUs (AMD EPYC).", "Our DFT code, r²SCAN single point with band energies (15 atoms, 108 k-points, bands at 4 k-points): 11 s on 4 vCPUs (AMD EPYC).", "Our DFT code, r²SCAN DFPT Γ-point phonons, permittivity and Born charges with their ground state (15 atoms, 60 k-points, 80-point k-mesh for the field's response in a reduced basis, 192-point k-mesh for the sum of the electric susceptibility): 12 min on 16 vCPUs (Intel Xeon).", "pydefect, finite-size charge corrections, 23 runs: 2 to 3 s each on 4 vCPUs, summing to 52 s.", "Its runs, timed or not, include those on the perfect crystal, and the semilocal search for the defect's structures."]}}